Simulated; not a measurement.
{"formula": "C14H14BrNO2", "space_group": "Cc", "property": "refractive index and optical absorption", "method": {"name": "r²SCAN+rVV10 by independent particles, moved to HSE06's gap, without excitons, local fields, phonons or spin–orbit coupling", "program": "dft", "known_error": "In our tests on three crystals of molecules or rare-gas atoms the refractive index was 6 to 9% too high, partly because their relaxed cells are denser than the measured ones."}, "notes": ["Local fields, which are strong in a molecule or a molecular ion, would lower the index most along its bonds, and can halve the birefringence, though they hardly changed a carbonate's.", "The onsets rest on HSE06's gap, which is too narrow in such crystals, and leave out excitons, which lower a real edge and so take back much of that error, or reverse it. In our two tests, that gap lay 0.3 and 0.4 eV above the measured edge of absorption.", "Coordinates of k are in the reciprocal axes of the conventional cell.", "The remaining notes are on the crystal's structure and ground state.", "In a crystal of molecules, the gap in r²SCAN+rVV10 was typically 35 to 45% narrower than by G₀W₀ in our tests."], "structure": {"cell": {"a": 6.193, "b": 17.502, "c": 11.996, "beta": 104.3}, "sites": [["C", "4a", 0, 0.0039, 0], ["C", "4a", 0.0253, 0.1966, 0.9966], ["C", "4a", 0.0848, 0.1343, 0.0854], ["C", "4a", 0.1196, 0.2707, 0.8453], ["C", "4a", 0.1447, 0.371, 0.2233], ["C", "4a", 0.1621, 0.2099, 0.9222], ["C", "4a", 0.1848, 0.4743, 0.0752], ["C", "4a", 0.2569, 0.4446, 0.6001], ["C", "4a", 0.2998, 0.4193, 0.1756], ["C", "4a", 0.3006, 0.1945, 0.4158], ["C", "4a", 0.334, 0.4415, 0.0015], ["C", "4a", 0.3416, 0.256, 0.4917], ["C", "4a", 0.4188, 0.3783, 0.0928], ["C", "4a", 0.4412, 0.1806, 0.3435], ["H", "4a", 0.0236, 0.3412, 0.1561], ["H", "4a", 0.0049, 0.4682, 0.0453], ["H", "4a", 0.0988, 0.1282, 0.6236], ["H", "4a", 0.0651, 0.1551, 0.168], ["H", "4a", 0.1622, 0.1561, 0.4144], ["H", "4a", 0.2278, 0.2819, 0.7884], ["H", "4a", 0.2316, 0.3308, 0.2883], ["H", "4a", 0.2571, 0.1163, 0.0944], ["H", "4a", 0.2585, 0.4224, 0.9142], ["H", "4a", 0.2339, 0.2669, 0.549], ["H", "4a", 0.3038, 0.1728, 0.926], ["H", "4a", 0.3437, 0.3232, 0.0634], ["H", "4a", 0.417, 0.4492, 0.2451], ["H", "4a", 0.4156, 0.1314, 0.2872], ["O", "4a", 0.1565, -0.0023, 0.4557], ["O", "4a", 0.1796, 0.396, 0.6513], ["N", "4a", 0.4473, 0.4339, 0.56], ["Br", "4a", 0.4667, 0.0641, 0.8013]], "relaxed_in": "r²SCAN+rVV10", "starting_structure": "a measured one from the Crystallography Open Database"}, "values": {"refractive_index_at_long_wavelengths": 1.7, "electronic_permittivity": 2.9, "refractive_index_at_589_nm": 1.73, "refractive_index_at_589_nm_by_polarisation": {"at 47° from c": 1.61, "along b": 1.74, "at 33° from a": 1.85}, "birefringence_at_long_wavelengths": 0.222, "birefringence_at_589_nm": 0.241, "abbe_number": 35, "onset_of_direct_absorption_at_1_per_μm_eV": 5.57, "onset_above_band_gap_eV": 0.06, "onset_of_direct_absorption_at_10_per_μm_eV": 5.78, "direct_absorption_at_589_nm_per_μm": 0, "efficiency_of_an_ideal_solar_cell_0.5_μm_thick_by_direct_absorption_percent": 0.0}, "ground_state": {"method": "r²SCAN+rVV10", "program": "dft", "energy_above_hull_meV_per_atom": 218, "magnetic_order": "none"}, "notes_on_the_results": {"notes": ["Every transition is moved up by 0.96 eV, which makes the least direct gap 5.51 eV, as in HSE06. That is also its band gap, to within 0.02 eV.", "The transition across r²SCAN+rVV10's least direct gap, at the zone-boundary point k = (0, 1, 0), is forbidden or nearly so: its Kane energy 2|p|²/m is under 0.01 eV. The first transition at that point whose mean Kane energy is 1 eV or more lies 0.43 eV higher.", "Some polarisation reaches 1 per μm at 5.55 eV, and at 5.65 eV all of them do, a spread of 0.10 eV. The first polarisation lies along a and the last nearly perpendicular to the ab plane, 87° apart.", "Up to 13 eV, the mean ε₂, smoothed by 0.1 eV, has peaks of 5.4 at 6.2 eV, 2.0 at 8.4 eV, 1.9 at 9.0 eV and 2.2 at 10.7 eV.", "The remaining notes are on the crystal's structure and ground state.", "Its volume ends 7% smaller than in the measured structure from which it began. The calculation leaves out thermal and zero-point expansion."]}, "run_times": {"this_property": ["HSE06 single point with band energies (64 atoms, 12 k-points, bands at 4 k-points): 47 s on 16 vCPUs (AMD EPYC).", "r²SCAN+rVV10 single point with independent-particle optics (64 atoms, 45 k-points, 247 bands, k·p interpolation between the k-points): 79 s on 16 vCPUs (AMD EPYC).", "r²SCAN+rVV10 single point with independent-particle optics (64 atoms, 45 k-points, 1 k-point for the optics, 104 empty bands): 54 s on 16 vCPUs (AMD EPYC).", "Together these used 48 vCPU-minutes."]}}